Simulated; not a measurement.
{"formula": "NaInBr4", "space_group": "P2_12_12_1", "property": "orbital make-up of the electronic states", "method": {"name": "r²SCAN+rVV10, with Löwdin's projections of the states", "program": "our DFT code", "known_error": "In our tests on 61 crystals, our DFT code and VASP agreed within 0.05 eV on a centre and 1 point on a share nine times in ten, but another choice of orbitals often changes a share by 10 to 60% of itself, and typically moves a centre by 0.1 eV, or by 0.3 for an early metal's d and 0.7 for a metal's p."}, "notes": ["Our DFT code projects the states on free atoms' orbitals, made orthogonal by Löwdin's method, and our own script averages over energy, so counts and shares are approximate.", "A shell's centre is the mean energy of the middle 80% of its filled states, over all its element's atoms, and its marks are the means around their 10% and 90% points. Its count includes its share of the bonds, so a formally empty shell has one too.", "Energies are from the valence-band top, and states are counted down to −17 eV. A shell may have gaps between its marks, so its centre is a mean and needn't be a level. Weight in a distant band can pull a mark far out, and the centre too.", "The shares of the highest filled and the lowest empty state are means over any states that are degenerate with them. Those within 0.3 eV can differ, since a flatter band nearby can outweigh that state.", "The rest of the states lies in shells that aren't named, such as most elements' outer s, or in no orbital, as between the atoms. Most metals' empty p shells aren't projected on, so their neighbours' counts and shares take in part of that weight.", "These states are calculated without spin–orbit coupling, which would split Br 4p and In 5p.", "The remaining notes are on the crystal's structure and ground state.", "The gap of a halide in r²SCAN+rVV10 is typically 25 to 35% too narrow, by our tests."], "structure": {"cell": {"a": 6.72, "b": 10.336, "c": 10.827}, "sites": [["Na", "4a", 0.0565, 0.0328, 0.145], ["In", "4a", 0.0289, 0.7431, 0.7867], ["Br", "4a", 0.1478, 0.5491, 0.9069], ["Br", "4a", 0.1527, 0.7529, 0.2086], ["Br", "4a", 0.1772, 0.9458, 0.8835], ["Br", "4a", 0.1876, 0.7427, 0.576]], "relaxed_in": "r²SCAN+rVV10", "starting_structure": "a measured one from the Crystallography Open Database"}, "values": {"filled_shells": {"In 5s": {"electrons_per_atom": 0.9, "centre_eV": -5.62, "lower_mark_eV": -13.9, "upper_mark_eV": -4.4}, "In 5p": {"electrons_per_atom": 1.5, "centre_eV": null, "lower_mark_eV": null, "upper_mark_eV": -1.5}, "Br 4p": {"electrons_per_atom": 5.4, "centre_eV": -1.26, "lower_mark_eV": -3.0, "upper_mark_eV": -0.3}}, "shares_within_0.3_eV_of_the_valence_band_top_percent": {"Br 4p": 99, "the rest": 1}, "shares_within_0.3_eV_of_the_conduction_band_bottom_percent": {"In 5s": 40, "Br 4p": 34, "In 5p": 1, "the rest": 25}, "shares_of_the_highest_filled_state_percent": {"Br 4p": 99, "the rest": 1}, "shares_of_the_lowest_empty_state_percent": {"In 5s": 38, "Br 4p": 30, "the rest": 31}}, "ground_state": {"method": "r²SCAN+rVV10", "program": "our DFT code", "energy_above_hull_meV_per_atom": 35, "magnetic_order": "none"}, "notes_on_the_results": {"notes": ["Part of In 5p lies far down, among the s bands, which pull its lower mark down to −14.0 eV, and can pull its centre too, which comes out at −5.51 eV, so neither is given as a value."]}, "run_times": {"this_property": ["Our DFT code, r²SCAN+rVV10 single point with density of states (24 atoms, 36 k-points, 270-point k-mesh for the density of states): 1.9 min on 16 vCPUs (AMD EPYC)."]}}